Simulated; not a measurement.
{"material": "amorphous SiO₂/largely crystalline HfO₂ with an oxide layer of Th, at 3.6×10¹⁴ cations/cm²", "family": "thinner and thicker dipole layers between amorphous silica and largely crystalline hafnia", "design": {"dopant": "Th", "codopant": null, "share": 50, "cations": 4}, "added_cations_1e14_per_cm2": {"Th": 3.63}, "method": "Learned potentials made this structure. NEP89 quenched the two films, and PET-MAD relaxed them, and then, with every mass set to 25 u, melted the middle of the stack at 5000 K, held it at 3200 K for 4.5 ps, cooled it to 1400 K in 9 ps and then to 100 K, and relaxed it. r²SCAN at 500 eV (PAW, Γ point, dipole correction) then relaxed it for up to 12 steps, towards 0.12 eV/Å. Atoms tagged 0 stayed where the potentials put them, and those tagged 2 moved as one body. The undoped stacks' and crystalline oxides' values were calculated beforehand in the DFT code, with the same PAW files. A threshold shift is the vacuum step of a blank, which is the same stack with a layer of HfO₂, less this stack's. The blank's layer has as many cations as this one. What HSE06 adds to the blank is taken from a blank with eight. No cell was tested for whether bonds still join the silica to the hafnia.", "check_against_measurements": "At this dose the method failed its check. With La, Al and Y, mean shifts from the blank were 0.165 V off, where predicting no shift gives 0.166, though the three came out in the measured order. From the stack with no layer, which wasn't the check's zero, they were 0.05 V off. The measured values were interpolated or scaled from other doses, and the other elements and quantities are unchecked at this one. No measured shift was compared for Th.", "limits": "There is no silicon channel, gate metal or fixed charge, and the layer was put at the interface by hand. The potentials have no explicit long-range electrostatics. PET-MAD's energies favour large dipoles more than r²SCAN's do, so it probably exaggerates differences between layers. The slab's free faces can set its gap. The melt's height is fixed by an assumed volume for each oxide, which the added thickness mostly repeats.", "note": "This is one small glass. Its step scatters from glass to glass by 0.6 to 1.2 V, depending on the layer, so only the mean of many is a prediction. A state's shares are as the DFT code divides it among the atoms, and another division would give other shares.", "zero_of_the_shifts": "The blank only adds HfO₂ to HfO₂, which should shift nothing, yet its vacuum step lies 0.21 ± 0.05 V from that of the stack with no layer, for an unknown cause. So the zero of these shifts is unsure by about that much, and those from the blank were mostly more negative than the measured ones.", "threshold_shift_of_all_cells_V": {"mean": -0.391, "standard_error": 0.071, "cells": 128, "mean_from_the_stack_with_no_layer": -0.178}, "r2SCAN": {"vacuum_step_hafnia_less_silica_eV": -1.363, "slab_gap_eV": 4.082, "highest_filled_state_shares": {"Si": 0.0, "O": 0.95, "Hf": 0.05, "Th": 0.0}, "lowest_empty_state_shares": {"Si": 0.0, "O": 0.47, "Hf": 0.32, "Th": 0.2}, "threshold_shift_V": 0.182, "largest_force_left_eV_per_angstrom": 0.105, "dopants": {"Th": {"effective_coordination_number": 5.56, "oxygen_bond_angstrom": 2.356, "share_of_its_oxygens_on_Si": 0.24, "share_of_its_oxygens_on_Hf": 0.86}}, "Si_O_Si_bridges": 42, "oxygens_on_one_Si": 12, "O_O_bonds": 0}, "structure_from_the_learned_potentials": {"cell_angstrom": [10.5, 10.5, 28.0], "elements": "Si O O O O O O O O O Si Si O Si O O O O O Si O O Si Si Si O O Si O O O O O Si Si Si Si O O O Si O Si O O Si O Si O O O O O O O Si Si O O Si O Si Si O O Si O O O O O Si Hf Hf O Hf Hf O O O Hf O Hf O O O O O O O O O O O Hf Hf O O O O O O O O O O O Hf O O O Hf O Hf Hf O Hf O O Hf O Hf Hf O O Hf O O Hf O O Hf Hf O Hf O O O Hf O Hf O O Hf O O Th O O O Th Th O O Th O", "tags": "010010000000111110100001100110100011110101010110101010110010011000011110111212122212222222211122112221121221121212111212122211122111212111121221111111111111", "positions_angstrom": [[1.001, 0.464, 6.218], [1.22, 9.257, 9.84], [0.733, 9.462, 5.592], [10.414, 1.648, 5.877], [0.948, 0.268, 12.858], [9.079, 9.995, 8.555], [3.467, 5.588, 7.43], [7.79, 6.24, 5.23], [2.524, 7.428, 5.605], [0.857, 7.606, 7.543], [3.625, 1.691, 6.682], [9.263, 5.832, 5.813], [0.828, 2.905, 12.355], [3.933, 1.52, 11.663], [9.14, 1.413, 12.532], [9.68, 4.608, 11.472], [8.101, 6.695, 11.255], [1.061, 4.887, 7.78], [2.687, 7.057, 9.883], [0.24, 6.236, 8.173], [2.949, 3.075, 7.169], [9.174, 3.035, 7.91], [0.988, 7.881, 5.941], [9.037, 5.637, 10.447], [6.997, 4.132, 14.333], [4.939, 6.402, 5.282], [7.831, 2.153, 5.852], [0.915, 1.425, 11.671], [10.29, 6.389, 9.717], [4.55, 7.909, 7.362], [4.85, 1.401, 10.334], [6.599, 3.22, 7.91], [0.977, 0.293, 7.824], [2.572, 4.368, 8.043], [0.501, 4.493, 12.414], [0.17, 10.348, 9.156], [2.901, 5.645, 10.713], [7.492, 9.101, 10.43], [10.41, 6.859, 5.22], [5.995, 8.042, 12.094], [3.802, 6.824, 6.397], [7.886, 2.552, 10.32], [9.294, 2.764, 6.286], [8.044, 4.903, 9.423], [5.089, 1.95, 6.014], [6.88, 7.647, 10.819], [2.9, 4.395, 9.63], [7.906, 3.385, 8.887], [2.439, 1.381, 11.087], [3.947, 0.714, 7.915], [6.678, 1.154, 12.193], [9.305, 6.053, 7.437], [0.05, 0.995, 10.322], [6.349, 5.993, 7.392], [6.194, 2.97, 15.074], [7.853, 2.236, 11.946], [7.565, 9.588, 8.886], [6.233, 4.165, 5.455], [5.949, 5.375, 14.019], [6.339, 5.727, 5.785], [6.504, 0.295, 8.66], [4.858, 0.294, 9.158], [2.678, 8.644, 10.327], [2.498, 0.951, 5.77], [7.126, 8.416, 7.867], [6.422, 2.822, 6.323], [9.533, 4.225, 5.56], [4.236, 5.778, 11.589], [5.881, 7.098, 9.686], [7.604, 3.559, 12.916], [4.047, 9.464, 9.767], [5.906, 7.376, 8.097], [0.156, 10.313, 17.206], [7.289, 5.508, 17.331], [7.91, 9.332, 13.958], [8.69, 6.984, 22.351], [8.367, 8.304, 18.625], [1.686, 8.238, 20.767], [8.564, 9.401, 16.909], [1.689, 0.263, 20.961], [3.439, 9.65, 21.25], [5.188, 8.238, 20.769], [4.94, 8.126, 18.707], [10.442, 5.834, 22.774], [3.439, 3.027, 22.722], [8.689, 5.511, 20.965], [10.439, 8.274, 22.723], [5.187, 2.987, 20.765], [6.935, 3.026, 22.721], [6.938, 8.276, 22.726], [3.44, 0.587, 22.775], [3.424, 3.395, 15.29], [3.398, 6.892, 18.122], [1.782, 9.435, 16.646], [3.439, 4.399, 21.25], [10.439, 9.648, 21.253], [4.227, 2.744, 12.653], [6.649, 6.985, 18.528], [10.44, 3.025, 22.719], [6.938, 0.586, 22.78], [1.689, 2.988, 20.765], [10.318, 9.086, 18.896], [0.951, 6.834, 16.33], [3.44, 5.836, 22.777], [0.142, 8.651, 14.248], [8.688, 8.238, 20.769], [5.191, 0.262, 20.961], [4.828, 6.73, 13.201], [2.796, 8.592, 11.955], [5.188, 5.513, 20.962], [3.349, 0.511, 15.332], [6.938, 9.649, 21.255], [7.009, 4.199, 18.96], [1.69, 6.983, 22.349], [5.186, 3.39, 18.596], [1.7, 4.557, 17.23], [6.694, 9.118, 15.78], [8.688, 0.262, 20.966], [6.818, 9.42, 19.175], [5.19, 1.734, 22.349], [9.167, 6.523, 17.743], [8.689, 1.734, 22.35], [5.188, 6.984, 22.351], [6.937, 5.837, 22.775], [0.181, 4.465, 19.175], [1.6, 3.193, 18.64], [3.394, 4.081, 19.147], [10.44, 0.586, 22.776], [1.69, 1.735, 22.348], [6.05, 0.368, 14.841], [1.4, 1.276, 17.949], [9.645, 10.444, 13.862], [6.937, 4.399, 21.25], [10.06, 0.736, 15.56], [10.44, 4.399, 21.249], [5.348, 4.803, 17.114], [4.48, 1.77, 17.774], [3.537, 9.597, 19.116], [6.113, 9.976, 13.03], [1.692, 5.513, 20.958], [4.572, 1.991, 14.494], [3.435, 8.277, 22.72], [8.688, 2.988, 20.766], [3.421, 0.127, 17.342], [7.267, 7.199, 15.938], [0.13, 5.186, 13.838], [2.499, 9.242, 14.039], [5.16, 8.533, 14.331], [1.695, 5.344, 11.744], [3.16, 6.863, 14.298], [1.083, 6.64, 18.476], [9.656, 6.726, 15.104], [4.185, 0.27, 12.773], [5.046, 9.274, 17.022], [3.349, 5.361, 16.024], [8.068, 4.755, 15.453]]}, "structure_after_r2SCAN": {"cell_angstrom": [10.5, 10.5, 28.0], "elements": "Si O O O O O O O O O Si Si O Si O O O O O Si O O Si Si Si O O Si O O O O O Si Si Si Si O O O Si O Si O O Si O Si O O O O O O O Si Si O O Si O Si Si O O Si O O O O O Si Hf Hf O Hf Hf O O O Hf O Hf O O O O O O O O O O O Hf Hf O O O O O O O O O O O Hf O O O Hf O Hf Hf O Hf O O Hf O Hf Hf O O Hf O O Hf O O Hf Hf O Hf O O O Hf O Hf O O Hf O O Th O O O Th Th O O Th O", "tags": "010010000000111110100001100110100011110101010110101010110010011000011110111212122212222222211122112221121221121212111212122211122111212111121221111111111111", "positions_angstrom": [[1.001, 0.464, 6.218], [1.21, 9.254, 9.832], [0.733, 9.462, 5.592], [10.414, 1.648, 5.877], [0.797, 0.179, 12.797], [9.079, 9.995, 8.555], [3.467, 5.588, 7.43], [7.79, 6.24, 5.23], [2.524, 7.428, 5.605], [0.857, 7.606, 7.543], [3.625, 1.691, 6.682], [9.263, 5.832, 5.813], [0.755, 2.853, 12.368], [3.808, 1.519, 11.618], [9.047, 1.398, 12.486], [9.622, 4.586, 11.494], [8.111, 6.694, 11.26], [1.061, 4.887, 7.78], [2.61, 7.018, 9.818], [0.24, 6.236, 8.173], [2.949, 3.075, 7.169], [9.174, 3.035, 7.91], [0.988, 7.881, 5.941], [9.032, 5.623, 10.445], [6.752, 4.036, 14.21], [4.939, 6.402, 5.282], [7.831, 2.153, 5.852], [0.808, 1.383, 11.659], [10.283, 6.375, 9.72], [4.55, 7.909, 7.362], [4.761, 1.402, 10.312], [6.599, 3.22, 7.91], [0.977, 0.293, 7.824], [2.572, 4.368, 8.043], [0.447, 4.441, 12.421], [0.157, 10.339, 9.143], [2.817, 5.619, 10.676], [7.479, 9.078, 10.426], [10.41, 6.859, 5.22], [5.957, 7.964, 12.079], [3.802, 6.824, 6.397], [7.846, 2.517, 10.278], [9.294, 2.764, 6.286], [8.034, 4.9, 9.424], [5.089, 1.95, 6.014], [6.872, 7.622, 10.818], [2.857, 4.351, 9.628], [7.906, 3.385, 8.887], [2.32, 1.364, 11.039], [3.947, 0.714, 7.915], [6.606, 1.046, 12.102], [9.305, 6.053, 7.437], [-0.038, 0.976, 10.296], [6.349, 5.993, 7.392], [5.947, 2.895, 14.974], [7.745, 2.171, 11.882], [7.565, 9.588, 8.886], [6.233, 4.165, 5.455], [5.746, 5.299, 13.899], [6.339, 5.727, 5.785], [6.504, 0.295, 8.66], [4.849, 0.284, 9.153], [2.664, 8.606, 10.28], [2.498, 0.951, 5.77], [7.126, 8.416, 7.867], [6.422, 2.822, 6.323], [9.533, 4.225, 5.56], [4.168, 5.75, 11.509], [5.885, 7.071, 9.678], [7.417, 3.493, 12.82], [4.043, 9.432, 9.745], [5.906, 7.376, 8.097], [-0.217, 10.125, 17.094], [6.864, 5.318, 17.188], [7.673, 9.283, 13.92], [8.211, 6.699, 22.158], [7.937, 8.094, 18.445], [1.207, 7.953, 20.574], [8.228, 9.295, 16.807], [1.211, -0.022, 20.768], [2.96, 9.365, 21.057], [4.71, 7.953, 20.576], [4.504, 7.87, 18.512], [9.963, 5.549, 22.582], [2.96, 2.742, 22.529], [8.21, 5.226, 20.772], [9.96, 7.989, 22.53], [4.708, 2.702, 20.572], [6.456, 2.741, 22.528], [6.46, 7.991, 22.533], [2.961, 0.302, 22.582], [3.11, 3.194, 15.272], [2.951, 6.642, 17.958], [1.406, 9.278, 16.498], [2.96, 4.114, 21.057], [9.96, 9.364, 21.06], [4.083, 2.727, 12.634], [6.243, 6.738, 18.437], [9.961, 2.74, 22.527], [6.459, 0.302, 22.587], [1.211, 2.704, 20.572], [9.901, 8.861, 18.77], [0.623, 6.722, 16.222], [2.961, 5.551, 22.585], [-0.12, 8.523, 14.086], [8.209, 7.953, 20.576], [4.712, -0.022, 20.768], [4.672, 6.708, 13.13], [2.801, 8.488, 11.898], [4.709, 5.228, 20.769], [3.067, 0.331, 15.222], [6.46, 9.364, 21.062], [6.569, 3.962, 18.774], [1.212, 6.698, 22.156], [4.748, 3.201, 18.386], [1.211, 4.394, 17.081], [6.352, 9.061, 15.717], [8.209, -0.023, 20.773], [6.356, 9.186, 18.961], [4.711, 1.449, 22.156], [8.807, 6.35, 17.604], [8.21, 1.449, 22.157], [4.71, 6.699, 22.158], [6.458, 5.552, 22.582], [-0.316, 4.21, 19.004], [1.127, 2.992, 18.449], [2.925, 3.818, 18.951], [9.961, 0.301, 22.583], [1.211, 1.45, 22.156], [5.802, 0.309, 14.781], [1.056, 1.063, 17.818], [9.418, 10.335, 13.743], [6.459, 4.115, 21.057], [9.772, 0.596, 15.453], [9.961, 4.114, 21.057], [4.919, 4.682, 16.953], [4.205, 1.529, 17.573], [3.102, 9.335, 18.942], [5.92, 9.927, 12.948], [1.213, 5.228, 20.766], [4.313, 1.87, 14.455], [2.956, 7.992, 22.528], [8.209, 2.703, 20.574], [3.03, -0.05, 17.22], [6.91, 7.124, 15.91], [0.111, 5.103, 13.865], [2.238, 9.093, 13.969], [4.927, 8.498, 14.216], [1.623, 5.311, 11.725], [2.974, 6.78, 14.206], [0.645, 6.438, 18.385], [9.352, 6.614, 14.997], [4.032, 0.263, 12.707], [4.616, 9.049, 16.859], [2.844, 5.217, 15.86], [7.817, 4.68, 15.322]]}, "run_times": ["melt and quench of 2 cells with the learned potential PET-MAD, 64 runs (156 atoms): 2,173 to 4,870 s each on 4 vCPUs (AMD EPYC, Intel Xeon).", "r²SCAN relaxation, 128 runs (156 atoms): 116 to 802 s each on 16 vCPUs (AMD EPYC, Intel Xeon).", "HSE06 single point, 4 runs (156 atoms): 356 to 681 s each on 16 vCPUs (AMD EPYC, Intel Xeon)."]}